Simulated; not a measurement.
{"formula": "PrOs4B4", "space_group": "P4_2/n", "property": "electric field gradients and quadrupole couplings", "method": {"name": "r²SCAN", "program": "our DFT code", "known_error": "These runs use's own PAW data, which differ from the ground state's."}, "notes": ["The gradients are for atoms at rest. Vzz is the tensor's principal value of largest size. A coupling is the size of eQVzz/h, for the isotope's tabulated quadrupole moment Q (Stone, IAEA, INDC(NDS)-0833, 2021).", "Spin–orbit coupling is left out, which can move the gradients at and beside Os. In our tests it moved some heavy elements' by next to nothing, and Bi's in Bi₂Se₃ by over half.", "We haven't compared a gradient at Os with measurement, so the known error doesn't cover it.", "In our tests on five metals of lanthanides with 4f in the core, each relaxed in both codes, our DFT code's and VASP's gradients at atoms other than the lanthanide and Pt differed by up to a quarter, and small ones and their asymmetries by more.", "Any hyperfine field from the 4f moments of Pr is left out.", "The remaining notes are on the crystal's structure and ground state.", "Pr is calculated as trivalent, with its 4f electrons held in the core, so their moment and levels are left out. Its PAW file is pslibrary's, regenerated with an added f projector that was set by agreement with VASP.", "The ground state's values with spin–orbit coupling are our DFT code's without it, plus the changes that VASP finds in r²SCAN, since our DFT code can't add it with our PAW files that hold 4f electrons in the core."], "caution": "Some of these results are doubtful; see the notes after them.", "values": {"sites": {"Pr": {"Vzz_1e21_V_per_m2": null}, "Os": {"Vzz_1e21_V_per_m2": 17.6, "asymmetry": 0.71, "Vzz_axis": "at right angles to c", "isotope": "189Os", "quadrupole_coupling_size_MHz": 365, "highest_NQR_line_MHz": 197}, "B": {"Vzz_1e21_V_per_m2": 1.35, "asymmetry": 0.46, "isotope": "11B", "quadrupole_coupling_size_MHz": 1.33, "highest_NQR_line_MHz": 0.686}}}, "structure": {"origin_choice": 2, "cell": {"a": 7.613, "c": 3.986}, "sites": [["Pr", "2a", 0.25, 0.25, 0.25], ["Os", "8g", 0.1044, 0.6442, 0.1395], ["B", "8g", 0.0314, 0.9145, 0.1406]], "relaxed_in": "r²SCAN", "starting_structure": "a calculated one from the Materials Project"}, "ground_state": {"method": "r²SCAN", "program": "our DFT code", "energy_above_hull_meV_per_atom": 0, "magnetic_order_without_4f_moments": "none"}, "notes_on_the_results": {"notes": ["In 10²¹ V/m², Vzz comes out as +15.8 (asymmetry 0.00) at Pr. That isn't given as a value, since the 4f electrons are frozen as a round shell, which leaves out their own gradient.", "By Löwdin's projections in our DFT code, Os's d orbitals hold 6.87 electrons, and dxy + dx²−y² − (dxz + dyz)/2 − dz² is −0.18, with z along the axis of Vzz. These counts move charge from anions to cations, so they compare only between sites with like neighbours, and to about 0.03 electron. A positive imbalance makes Vzz more positive, but uneven p orbitals, which aren't counted, often outweigh it.", "At B, a coarser mesh of k-points may change the gradient by up to a quarter, or by 0.04 × 10²¹ V/m² where it is small."]}, "run_times": {"this_property": ["Our DFT code, r²SCAN single point with electric field gradients (18 atoms, 784 k-points): 63 s on 4 vCPUs (Intel Xeon).", "Our DFT code, r²SCAN single point with electric field gradients on a coarser k-mesh as a check (18 atoms, 400 k-points): 67 s on 4 vCPUs (Intel Xeon).", "Our DFT code, r²SCAN single point (18 atoms, 400 k-points): 15 s on 16 vCPUs (AMD EPYC).", "Together these used 13 vCPU-minutes."]}}